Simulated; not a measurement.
{"material": "amorphous SiO₂/largely crystalline HfO₂ with an oxide layer of 50% Ge and 50% Sr", "family": "dipole layers between amorphous silica and largely crystalline hafnia", "design": {"dopant": "Ge", "codopant": "Sr", "share": 50}, "added_cations_1e14_per_cm2": {"Ge": 3.63, "Sr": 3.63}, "method": "Learned potentials made this structure. NEP89 quenched the two films, and PET-MAD relaxed them, and then, with every mass set to 25 u, melted the middle of the stack at 5000 K, held it at 3200 K for 4.5 ps, cooled it to 1400 K in 9 ps and then to 100 K, and relaxed it. r²SCAN at 500 eV (PAW, Γ point, dipole correction) then relaxed it for up to 12 steps, towards 0.12 eV/Å. Atoms tagged 0 stayed where the potentials put them, and those tagged 2 moved as one body. The undoped stacks' and crystalline oxides' values were calculated beforehand in the DFT code, with the same PAW files. A threshold shift is the vacuum step of a blank, which is the same stack with a layer of HfO₂, less this stack's.", "check_against_measurements": "This method missed its check: for six elements, differences between mean shifts were 0.32 V off, where 0.25 was allowed and predicting no change gives 0.44. That supports a large change's direction, and not its size. The other quantities are unchecked. No measured shift was compared for Ge. Measured with Sr alone, in other stacks: the most negative of five caps of unknown dose (Kirsch et al., Applied Physics Letters, 2008), whose shifts were 0.25 to 0.6 V in size (Sivasubramani et al., VLSI Symposium 2007).", "limits": "There is no silicon channel, gate metal or fixed charge, and the layer was put at the interface by hand. The potentials have no explicit long-range electrostatics. PET-MAD's energies favour large dipoles more than r²SCAN's do, so it probably exaggerates differences between layers. The slab's free faces can set its gap. The melt's height is fixed by an assumed volume for each oxide, which the added thickness mostly repeats.", "note": "This is one small glass. Its step scatters from glass to glass by 0.6 to 1.2 V, depending on the layer, so only the mean of many is a prediction. A state's shares are as the DFT code divides it among the atoms, and another division would give other shares.", "zero_of_the_shifts": "The blank only adds HfO₂ to HfO₂, which should shift nothing, yet its vacuum step lies 0.26 ± 0.05 V from that of the stack with no layer, for an unknown cause. So the zero of these shifts is unsure by about that much, and those from the blank were mostly more negative than the measured ones.", "threshold_shift_of_all_cells_V": {"mean": -0.64, "standard_error": 0.074, "cells": 128, "mean_from_the_stack_with_no_layer": -0.375}, "r2SCAN": {"vacuum_step_hafnia_less_silica_eV": -0.027, "slab_gap_eV": 4.042, "highest_filled_state_shares": {"O": 0.95, "Si": 0.0, "Hf": 0.05, "Sr": 0.0, "Ge": 0.0}, "lowest_empty_state_shares": {"O": 0.69, "Si": 0.09, "Hf": 0.04, "Sr": 0.09, "Ge": 0.09}, "threshold_shift_V": -1.338, "largest_force_left_eV_per_angstrom": 0.081, "dopants": {"Ge": {"effective_coordination_number": 4.08, "oxygen_bond_angstrom": 1.762, "share_of_its_oxygens_on_Si": 0.38, "share_of_its_oxygens_on_Hf": 0.5}, "Sr": {"effective_coordination_number": 5.73, "oxygen_bond_angstrom": 2.571, "share_of_its_oxygens_on_Si": 0.53, "share_of_its_oxygens_on_Hf": 0.42}}, "Si_O_Si_bridges": 42, "oxygens_on_one_Si": 12, "O_O_bonds": 0}, "structure_from_the_learned_potentials": {"cell_angstrom": [10.5, 10.5, 29.0], "elements": "O O O O O Si Si O Si Si Si Si O O O O O O Si O O O Si O Si Si O Si Si O O O O O O Si O O O O Si O O O O Si Si Si O O O Si Si Si O O O O O O O Si O O O Si O O Si Si O O Hf O O O Hf Hf O O O O Hf O O Hf O O Hf O Hf O O O Hf O O O O O Hf Hf O O O O O O O Hf O O O O O O O Hf Hf Hf Hf O O O O O Hf O O Hf Hf O O Hf Hf O O Hf Hf O Hf Hf O O O Sr O Sr O Sr O O O O O Ge O Ge Ge Ge Sr O O O", "tags": "00011101110100101100001110110011101000110001010010101100001001111000111112211211212111211122221112222112222221121112112221112222221211211211122111111111111111111111", "positions_angstrom": [[0.65, 7.372, 8.539], [7.923, 1.244, 8.768], [8.606, 9.774, 5.755], [0.327, 4.006, 11.931], [4.932, 10.208, 12.338], [8.08, 6.654, 9.836], [7.054, 9.508, 6.197], [6.854, 6.636, 10.865], [8.084, 2.812, 9.113], [6.076, 6.161, 12.176], [3.577, 5.791, 7.13], [5.023, 10.084, 13.954], [9.646, 9.429, 8.062], [1.666, 3.479, 5.203], [8.994, 7.979, 10.073], [0.365, 2.667, 7.301], [8.406, 4.309, 12.525], [2.582, 5.846, 11.256], [6.63, 6.561, 6.933], [2.725, 1.775, 6.824], [2.504, 6.864, 6.531], [7.392, 6.573, 8.377], [1.489, 2.872, 11.625], [0.844, 1.406, 11.223], [5.529, 3.565, 10.899], [6.426, 0.661, 8.505], [5.58, 0.382, 9.837], [9.386, 4.217, 11.237], [10.016, 9.482, 6.494], [9.395, 3.806, 5.43], [9.255, 2.965, 10.206], [9.115, 5.47, 10.239], [6.611, 10.373, 14.162], [0.58, 0.2, 6.311], [4.857, 2.201, 11.5], [1.262, 1.297, 7.314], [8.175, 3.65, 7.743], [7.003, 2.709, 5.504], [6.77, 3.264, 9.956], [4.554, 4.455, 10.026], [0.353, 3.848, 6.154], [1.536, 0.612, 8.743], [5.041, 6.431, 7.222], [2.314, 2.799, 12.954], [3.737, 4.37, 6.384], [3.213, 6.378, 12.698], [5.783, 1.675, 5.813], [3.136, 2.977, 5.819], [7.726, 4.732, 15.283], [4.432, 2.27, 5.086], [9.906, 6.26, 14.032], [7.929, 3.869, 6.156], [2.988, 4.846, 10.04], [1.525, 0.279, 10.296], [6.676, 9.743, 7.77], [6.801, 7.912, 6.028], [5.627, 1.62, 7.447], [6.175, 0.134, 5.371], [4.689, 6.94, 12.233], [0.434, 5.36, 6.771], [0.163, 8.031, 6.078], [10.281, 8.549, 9.265], [0.656, 9.378, 10.4], [5.831, 4.511, 12.197], [2.279, 7.55, 13.341], [0.928, 6.899, 6.984], [2.892, 5.455, 8.561], [7.207, 5.324, 6.046], [4.59, 0.615, 11.08], [10.076, 0.064, 16.57], [2.185, 3.446, 10.247], [3.464, 5.242, 13.799], [2.618, 0.719, 16.258], [1.581, 0.122, 21.901], [10.326, 8.227, 23.911], [6.841, 6.379, 20.309], [8.695, 0.211, 19.796], [3.328, 1.539, 22.385], [8.799, 6.497, 18.093], [10.328, 1.46, 20.193], [6.83, 0.169, 23.856], [10.357, 9.396, 19.878], [10.326, 6.787, 22.388], [1.32, 6.71, 18.246], [4.766, 3.452, 19.368], [8.526, 5.356, 19.668], [5.077, 7.902, 22.098], [2.653, 8.845, 19.383], [3.222, 7.554, 17.995], [9.0, 10.24, 15.35], [5.078, 9.375, 23.486], [8.589, 5.373, 21.902], [3.328, 0.17, 23.857], [8.575, 7.899, 22.1], [1.675, 10.412, 19.839], [5.418, 3.867, 16.262], [10.188, 4.103, 19.684], [6.824, 8.228, 23.914], [5.077, 2.653, 22.094], [6.829, 5.418, 23.857], [5.078, 4.125, 23.485], [1.419, 5.333, 19.737], [7.118, 4.342, 18.608], [10.331, 5.418, 23.861], [3.328, 5.42, 23.859], [3.329, 8.229, 23.912], [8.589, 0.122, 21.902], [1.58, 5.372, 21.902], [10.33, 0.167, 23.859], [10.111, 7.873, 18.547], [2.723, 2.817, 15.893], [8.578, 2.65, 22.099], [3.321, 6.265, 20.186], [3.992, 5.5, 17.88], [3.288, 9.257, 16.771], [1.577, 7.9, 22.101], [4.154, 0.681, 14.745], [5.155, 5.427, 19.624], [3.326, 6.79, 22.387], [6.825, 6.789, 22.388], [1.578, 9.375, 23.487], [5.418, 7.332, 18.217], [10.288, 6.601, 20.278], [0.069, 9.074, 16.992], [5.083, 0.126, 21.901], [10.33, 2.978, 23.909], [8.578, 9.374, 23.487], [6.826, 2.979, 23.91], [1.581, 2.65, 22.097], [1.58, 4.124, 23.486], [0.205, 2.559, 18.384], [3.33, 2.978, 23.911], [9.324, 0.752, 17.88], [3.802, 3.499, 17.46], [6.827, 1.54, 22.386], [9.452, 3.37, 17.09], [2.941, 6.92, 15.976], [8.581, 4.124, 23.486], [5.018, 1.307, 19.495], [8.035, 8.923, 19.004], [7.463, 3.479, 16.818], [10.329, 1.537, 22.385], [5.079, 5.375, 21.9], [1.884, 3.783, 18.471], [0.594, 1.148, 15.966], [5.415, 6.312, 15.708], [4.195, 1.496, 17.657], [4.468, 3.005, 14.047], [6.977, 6.507, 13.492], [0.021, 8.613, 13.615], [1.619, 0.979, 18.169], [6.73, 9.051, 16.56], [3.081, 0.205, 10.708], [7.021, 1.373, 20.175], [1.818, 9.726, 14.752], [7.303, 0.002, 15.748], [3.24, 1.224, 20.34], [6.431, 8.763, 18.289], [2.917, 8.402, 15.047], [8.402, 5.468, 13.881], [1.257, 4.375, 14.613], [5.45, 9.959, 18.989], [4.61, 8.588, 14.442], [7.056, 1.549, 16.459]]}, "structure_after_r2SCAN": {"cell_angstrom": [10.5, 10.5, 29.0], "elements": "O O O O O Si Si O Si Si Si Si O O O O O O Si O O O Si O Si Si O Si Si O O O O O O Si O O O O Si O O O O Si Si Si O O O Si Si Si O O O O O O O Si O O O Si O O Si Si O O Hf O O O Hf Hf O O O O Hf O O Hf O O Hf O Hf O O O Hf O O O O O Hf Hf O O O O O O O Hf O O O O O O O Hf Hf Hf Hf O O O O O Hf O O Hf Hf O O Hf Hf O O Hf Hf O Hf Hf O O O Sr O Sr O Sr O O O O O Ge O Ge Ge Ge Sr O O O", "tags": "00011101110100101100001110110011101000110001010010101100001001111000111112211211212111211122221112222112222221121112112221112222221211211211122111111111111111111111", "positions_angstrom": [[0.65, 7.372, 8.539], [7.923, 1.244, 8.768], [8.606, 9.774, 5.755], [0.378, 4.025, 11.882], [4.987, 10.166, 12.318], [8.118, 6.639, 9.822], [7.054, 9.508, 6.197], [6.93, 6.582, 10.882], [8.106, 2.806, 9.11], [6.138, 6.115, 12.186], [3.577, 5.791, 7.13], [5.12, 9.993, 13.93], [9.646, 9.429, 8.062], [1.666, 3.479, 5.203], [9.007, 7.975, 10.065], [0.365, 2.667, 7.301], [8.446, 4.3, 12.441], [2.652, 5.798, 11.262], [6.63, 6.561, 6.933], [2.725, 1.775, 6.824], [2.504, 6.864, 6.531], [7.392, 6.573, 8.377], [1.53, 2.876, 11.626], [0.876, 1.413, 11.23], [5.554, 3.54, 10.893], [6.426, 0.661, 8.505], [5.579, 0.363, 9.821], [9.449, 4.216, 11.175], [10.016, 9.482, 6.494], [9.395, 3.806, 5.43], [9.312, 2.957, 10.156], [9.181, 5.461, 10.162], [6.714, 10.257, 14.125], [0.58, 0.2, 6.311], [4.879, 2.173, 11.487], [1.262, 1.297, 7.314], [8.175, 3.65, 7.743], [7.003, 2.709, 5.504], [6.811, 3.249, 9.97], [4.596, 4.419, 9.985], [0.353, 3.848, 6.154], [1.536, 0.612, 8.743], [5.041, 6.431, 7.222], [2.351, 2.819, 12.959], [3.737, 4.37, 6.384], [3.31, 6.326, 12.695], [5.783, 1.675, 5.813], [3.136, 2.977, 5.819], [7.821, 4.58, 15.228], [4.432, 2.27, 5.086], [9.969, 6.178, 14.038], [7.929, 3.869, 6.156], [3.032, 4.816, 10.03], [1.541, 0.283, 10.301], [6.676, 9.743, 7.77], [6.801, 7.912, 6.028], [5.627, 1.62, 7.447], [6.175, 0.134, 5.371], [4.761, 6.915, 12.19], [0.434, 5.36, 6.771], [0.163, 8.031, 6.078], [10.29, 8.555, 9.268], [0.677, 9.381, 10.381], [5.865, 4.472, 12.19], [2.35, 7.453, 13.366], [0.928, 6.899, 6.984], [2.892, 5.455, 8.561], [7.207, 5.324, 6.046], [4.61, 0.586, 11.082], [10.18, -0.067, 16.561], [2.236, 3.414, 10.233], [3.618, 5.19, 13.784], [2.731, 0.6, 16.251], [1.719, -0.068, 21.886], [10.464, 8.038, 23.896], [6.978, 6.21, 20.286], [8.822, 0.04, 19.79], [3.466, 1.349, 22.37], [8.953, 6.343, 18.068], [10.464, 1.29, 20.171], [6.968, -0.021, 23.841], [10.481, 9.234, 19.839], [10.464, 6.598, 22.373], [1.462, 6.535, 18.223], [4.916, 3.299, 19.351], [8.656, 5.199, 19.638], [5.215, 7.712, 22.083], [2.744, 8.692, 19.361], [3.352, 7.41, 17.995], [9.103, 10.134, 15.329], [5.216, 9.185, 23.471], [8.727, 5.184, 21.887], [3.466, -0.02, 23.843], [8.713, 7.71, 22.085], [1.793, 10.271, 19.83], [5.535, 3.726, 16.238], [10.312, 3.942, 19.647], [6.962, 8.038, 23.899], [5.215, 2.464, 22.079], [6.967, 5.228, 23.842], [5.216, 3.935, 23.47], [1.549, 5.165, 19.728], [7.247, 4.2, 18.563], [10.469, 5.229, 23.846], [3.466, 5.23, 23.844], [3.467, 8.04, 23.897], [8.727, -0.068, 21.887], [1.718, 5.182, 21.887], [10.468, -0.022, 23.844], [10.273, 7.708, 18.524], [2.833, 2.715, 15.882], [8.716, 2.461, 22.084], [3.45, 6.108, 20.164], [4.122, 5.353, 17.858], [3.418, 9.128, 16.767], [1.715, 7.71, 22.086], [4.27, 0.591, 14.735], [5.29, 5.266, 19.618], [3.464, 6.6, 22.372], [6.963, 6.599, 22.373], [1.716, 9.185, 23.472], [5.547, 7.194, 18.191], [10.424, 6.432, 20.254], [0.162, 8.922, 16.934], [5.221, -0.064, 21.886], [10.468, 2.788, 23.894], [8.716, 9.184, 23.472], [6.964, 2.789, 23.896], [1.719, 2.461, 22.083], [1.718, 3.934, 23.472], [0.322, 2.408, 18.357], [3.468, 2.788, 23.896], [9.438, 0.607, 17.87], [3.928, 3.355, 17.457], [6.965, 1.351, 22.371], [9.562, 3.225, 17.062], [3.03, 6.797, 15.967], [8.719, 3.934, 23.471], [5.153, 1.16, 19.482], [8.158, 8.773, 18.972], [7.58, 3.336, 16.781], [10.467, 1.348, 22.37], [5.217, 5.185, 21.885], [2.015, 3.619, 18.464], [0.699, 1.024, 15.967], [5.532, 6.175, 15.722], [4.307, 1.355, 17.646], [4.541, 2.918, 14.041], [7.038, 6.431, 13.51], [0.086, 8.528, 13.777], [1.738, 0.823, 18.148], [6.86, 8.899, 16.52], [3.098, 0.192, 10.707], [7.155, 1.203, 20.159], [1.952, 9.636, 14.759], [7.4, -0.133, 15.719], [3.377, 1.051, 20.319], [6.559, 8.626, 18.255], [3.04, 8.303, 15.064], [8.474, 5.382, 13.856], [1.418, 4.414, 14.7], [5.57, 9.817, 18.949], [4.712, 8.493, 14.408], [7.16, 1.404, 16.452]]}, "run_times": ["melt and quench of 2 cells with the learned potential PET-MAD, 64 runs (164 atoms): 3,518 to 6,139 s each on 4 vCPUs (AMD EPYC).", "r²SCAN relaxation, 128 runs (164 atoms): 112 to 991 s each on 16 vCPUs (AMD EPYC, Intel Xeon).", "HSE06 single point, 4 runs (164 atoms): 433 to 729 s each on 16 vCPUs (AMD EPYC, Intel Xeon)."]}